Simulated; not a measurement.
{"formula": "CaCuAs", "space_group": "P6_3/mmc", "property": "surface energy and band edges", "of": {"face": "(0 0 0 1)", "termination": "half a plane of Ca, with CuAs at 1.99 Å beneath it as cut"}, "method": {"name": "r²SCAN on a slab, with HSE06 for the band edges that are marked so", "program": "dft", "known_error": "In our tests on ten faces, ionisation energies were on average 0.4 eV off in HSE06 and 0.8 in r²SCAN, and up to 1.1 and 1.7 too low (MgO), and seven faces' affinities 0.3 and 0.4 eV off on average, and up to 0.9 and 1.2; the surface energy is untested."}, "notes": ["The band edges given are the crystal's own.", "The surface stress is rough: in our test on one face of a metal, it went from 0.8 to 1.9 N/m with the mesh and the thickness.", "The cut leaves half of one plane on each side, and a face that ends in a whole plane can have very different values.", "The cut breaks 20.0 Ca–As (3.12 Å) bonds per nm², besides 20.0 Ca–Cu (3.12 Å) contacts, for the two new faces together.", "The slab is bare and stoichiometric. A learned potential (PET-OMat) chose its cut and starting positions, from which r²SCAN relaxed it, with its middle held. A reconstruction may have been missed."], "caution": "Some of these results are doubtful; see the notes after them.", "structure": {"cell": {"a": 4.158, "c": 7.945}, "sites": [["Ca", "2a", 0, 0, 0], ["Cu", "2c", "1/3", "2/3", 0.25], ["As", "2d", "1/3", "2/3", 0.75]], "relaxed_in": "r²SCAN", "starting_structure": "a calculated one from the Materials Project", "slab": {"atoms": 36, "thickness_A": 23.8, "surface_cell": {"a": 4.16, "b": 7.2, "gamma": 90.0}}}, "values": {"surface_energy_J_per_m2": 1.11, "ionisation_energy_eV": 1.49, "electron_affinity_eV": 1.37, "ionisation_energy_hse06_eV": 1.39, "electron_affinity_hse06_eV": 0.87, "work_function_eV": 1.82, "gap_at_face_eV": 0.0, "tensile_surface_stress_averaged_over_directions_N_per_m": 0.0, "outer_atoms_move_out_from_slab_middle_A": {"Ca": -0.37}}, "ground_state": {"method": "r²SCAN", "program": "dft", "energy_above_hull_meV_per_atom": 0, "magnetic_order": "none"}, "notes_on_the_results": {"notes": ["Those differ slightly, which adds to the error of any difference between the runs, and can by itself fail a check.", "The ionisation energy lies outside the usual range, so it may be wrong.", "The face has states of its own at the Fermi level. Moments or a larger reconstruction could open a gap and lower the energy.", "In the slab's middle the Fermi level lies 0.3 eV under the crystal's gap. In a thick crystal, charge would pass between the face and the inside and bend the bands, so the ionisation energy and the affinity may be too low by about as much.", "HSE06 was run on a mesh that is coarse for a slab with no gap, so its band edges are less sure.", "The remaining notes are on the crystal's structure and ground state.", "In r²SCAN, a gap as narrow as this crystal's is often half the real one, or less."]}, "run_times": {"this_property": ["The learned potential PET-OMat, first guess at the structure, which DFT may not use (6 atoms): 9 s on 4 vCPUs (AMD EPYC).", "The learned potential PET-OMat, screening and relaxations of candidate slabs, 3 runs (at most 128 atoms): from 29 s (1 face) to 5.0 min (13 faces) on 16 vCPUs (AMD EPYC), summing to 6.3 min.", "r²SCAN relaxation in a fixed cell, 7 runs (cell with vacuum): from 24 s (24 atoms, 45 k-points, 3 steps) to 1.7 min (84 atoms, 9 k-points, 4 steps) on 16 vCPUs (AMD EPYC), summing to 5.8 min.", "r²SCAN single point, 8 runs: from 21 s (30 atoms, 21 k-points, cell with vacuum) to 3.1 min (42 atoms, 91 k-points, cell with vacuum) on 16 vCPUs (AMD EPYC), summing to 8.7 min.", "r²SCAN single point, 5 runs: from 12 s (6 atoms, 273 k-points) to 89 s (6 atoms, 1,820 k-points) on 4 vCPUs (AMD EPYC), summing to 3.1 min.", "r²SCAN single point with band energies, 2 runs (cell with vacuum): 57 s (42 atoms, 21 k-points, bands at 21 k-points) and 4.5 min (84 atoms, 16 k-points, bands at 20 k-points) on 16 vCPUs (AMD EPYC).", "r²SCAN single point with band energies (6 atoms, 196 k-points, bands at 1 k-point): 7 s on 4 vCPUs (AMD EPYC).", "HSE06 single point with band energies (6 atoms, 196 k-points, bands at 2 k-points): 29 s on 16 vCPUs (AMD EPYC).", "HSE06 single point, 2 runs (cell with vacuum): 98 s (30 atoms, 8 k-points) and 1.9 min (60 atoms, 4 k-points) on 16 vCPUs (AMD EPYC).", "r²SCAN single point, 2 runs (104 k-points, cell with vacuum): 86 s (24 atoms) and 3.3 min (36 atoms) on 16 vCPUs (AMD EPYC).", "r²SCAN single point (24 atoms, 15 k-points, cell with vacuum): 40 s on 4 vCPUs (AMD EPYC).", "HSE06 single point (24 atoms, 15 k-points, cell with vacuum): 8.9 min on 16 vCPUs (AMD EPYC).", "Together these used 12 vCPU-hours.", "These runs were for 4 cuts of its faces together."]}}